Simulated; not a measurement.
{"material": "amorphous SiO₂/largely crystalline HfO₂ with an oxide layer of 75% P and 25% Al", "family": "dipole layers between amorphous silica and largely crystalline hafnia", "design": {"dopant": "P", "codopant": "Al", "share": 25}, "added_cations_1e14_per_cm2": {"Al": 1.81, "P": 5.44}, "method": "Learned potentials made this structure. NEP89 quenched the two films, and PET-MAD relaxed them, and then, with every mass set to 25 u, melted the middle of the stack at 5000 K, held it at 3200 K for 4.5 ps, cooled it to 1400 K in 9 ps and then to 100 K, and relaxed it. r²SCAN at 500 eV (PAW, Γ point, dipole correction) then relaxed it for up to 12 steps, towards 0.12 eV/Å. Atoms tagged 0 stayed where the potentials put them, and those tagged 2 moved as one body. The undoped stacks' and crystalline oxides' values were calculated beforehand in the DFT code, with the same PAW files. A threshold shift is the vacuum step of a blank, which is the same stack with a layer of HfO₂, less this stack's. In trials with P alone, no chain of bonds joined the silica to the hafnia in 3 of 16 cells. The shift of such a cell is that of two separate faces with the oxide between them, and not of a bonded gate stack.", "check_against_measurements": "This method missed its check: for six elements, differences between mean shifts were 0.32 V off, where 0.25 was allowed and predicting no change gives 0.44. That supports a large change's direction, and not its size. The other quantities are unchecked. Measured with Al alone, in other stacks: +40 mV for each 10¹⁴/cm² (Suarez-Segovia et al., IEEE Electron Device Letters), and +0.12 V for 0.56 nm of its oxide (Zheng et al., IEEE Transactions on Electron Devices, 2022). No measured shift was compared for P.", "limits": "There is no silicon channel, gate metal or fixed charge, and the layer was put at the interface by hand. The potentials have no explicit long-range electrostatics. PET-MAD's energies favour large dipoles more than r²SCAN's do, so it probably exaggerates differences between layers. The slab's free faces can set its gap. The melt's height is fixed by an assumed volume for each oxide, which the added thickness mostly repeats.", "note": "This is one small glass. Its step scatters from glass to glass by 0.6 to 1.2 V, depending on the layer, so only the mean of many is a prediction. A state's shares are as the DFT code divides it among the atoms, and another division would give other shares.", "zero_of_the_shifts": "The blank only adds HfO₂ to HfO₂, which should shift nothing, yet its vacuum step lies 0.26 ± 0.05 V from that of the stack with no layer, for an unknown cause. So the zero of these shifts is unsure by about that much, and those from the blank were mostly more negative than the measured ones.", "threshold_shift_of_all_cells_V": {"mean": -0.291, "standard_error": 0.093, "cells": 126, "mean_from_the_stack_with_no_layer": -0.027}, "r2SCAN": {"vacuum_step_hafnia_less_silica_eV": -1.4, "slab_gap_eV": 3.999, "highest_filled_state_shares": {"O": 0.96, "Si": 0.0, "Hf": 0.03, "P": 0.01, "Al": 0.0}, "lowest_empty_state_shares": {"O": 0.41, "Si": 0.0, "Hf": 0.59, "P": 0.0, "Al": 0.0}, "threshold_shift_V": -0.159, "largest_force_left_eV_per_angstrom": 1.652, "dopants": {"Al": {"effective_coordination_number": 3.93, "oxygen_bond_angstrom": 1.778, "share_of_its_oxygens_on_Si": 0.25, "share_of_its_oxygens_on_Hf": 0.5}, "P": {"effective_coordination_number": 3.91, "oxygen_bond_angstrom": 1.539, "share_of_its_oxygens_on_Si": 0.18, "share_of_its_oxygens_on_Hf": 0.59}}, "Si_O_Si_bridges": 45, "oxygens_on_one_Si": 6, "O_O_bonds": 0}, "structure_from_the_learned_potentials": {"cell_angstrom": [10.5, 10.5, 30.0], "elements": "O O Si O O O O Si Si O O Si O O O Si O O Si Si Si O O Si O O O Si O O Si Si O O O O O Si Si O O O Si Si O O Si O O Si O O O O O O O O O Si O Si Si O O O O Si Si O O Si O Hf O Hf O Hf Hf O O Hf Hf O O O O Hf O O O O O O O Hf O Hf O Hf O Hf O O Hf O O Hf O O O Hf O Hf O O O O O Hf O O O Hf O O O O Hf Hf O Hf Hf Hf O O O Hf O O O O O Hf P P O O O O O O Al O O O O P O O O P O O P O O Al O P", "tags": "01110100010100111001001000001100110001001010111011101010000110101111011111221112112122221122211211111212211122222222111112111212122112122221122211111111111111111111111111", "positions_angstrom": [[2.293, 9.936, 7.336], [7.736, 0.68, 10.348], [7.878, 7.029, 12.262], [2.639, 5.433, 11.004], [10.026, 10.475, 7.541], [0.909, 8.036, 12.14], [7.614, 9.796, 6.232], [3.198, 8.731, 6.742], [0.568, 2.601, 8.809], [4.536, 1.534, 12.74], [9.346, 1.275, 5.444], [4.05, 0.16, 12.023], [1.461, 1.271, 8.817], [9.196, 4.045, 5.576], [6.074, 3.712, 12.443], [6.376, 6.091, 9.928], [7.154, 7.246, 13.708], [6.15, 9.936, 8.388], [1.002, 10.329, 8.236], [7.464, 4.134, 11.713], [3.392, 6.002, 7.618], [3.493, 7.612, 7.894], [8.244, 5.409, 12.358], [0.441, 7.893, 5.941], [5.853, 1.203, 6.426], [0.282, 7.858, 7.583], [1.754, 5.787, 7.684], [6.083, 5.442, 6.883], [7.238, 7.193, 10.762], [5.031, 0.127, 10.681], [0.398, 6.431, 8.393], [9.341, 2.633, 6.365], [7.002, 4.621, 10.23], [3.924, 3.234, 10.824], [2.081, 8.043, 5.669], [0.166, 2.857, 7.267], [4.703, 9.292, 6.26], [3.002, 4.256, 9.941], [6.062, 10.117, 6.771], [10.09, 9.16, 5.36], [3.762, 3.9, 13.443], [6.029, 2.026, 8.887], [3.561, 6.727, 11.312], [9.2, 10.286, 6.136], [0.88, 9.409, 9.622], [1.551, 3.69, 9.492], [0.973, 0.632, 12.578], [9.614, 5.577, 7.798], [10.305, 1.04, 11.52], [4.603, 3.081, 12.296], [9.65, 2.471, 9.558], [6.267, 6.156, 8.326], [4.377, 9.403, 13.041], [4.55, 5.86, 6.417], [2.404, 0.213, 11.846], [10.116, 6.56, 5.43], [7.469, 5.895, 6.11], [5.995, 3.833, 6.887], [8.076, 2.392, 7.345], [6.238, 0.55, 9.622], [9.746, 7.878, 14.643], [9.087, 5.544, 6.221], [8.989, 1.678, 10.798], [3.85, 4.76, 8.588], [0.17, 10.048, 13.479], [2.861, 7.978, 10.568], [4.94, 6.331, 10.614], [1.234, 8.139, 10.561], [6.465, 2.39, 7.369], [8.38, 2.821, 11.762], [0.481, 6.804, 9.931], [10.259, 8.504, 13.213], [9.87, 7.452, 21.098], [7.909, 3.764, 20.096], [4.607, 0.582, 22.63], [8.099, 1.844, 24.209], [6.874, 1.915, 20.683], [1.223, 7.727, 20.532], [1.429, 9.798, 17.206], [6.345, 2.995, 24.638], [4.592, 5.829, 18.253], [3.713, 6.87, 16.823], [9.845, 4.429, 23.107], [9.922, 5.735, 17.547], [4.606, 5.832, 22.625], [9.852, 0.553, 24.583], [1.096, 0.587, 22.626], [4.601, 7.091, 24.206], [1.035, 5.963, 19.552], [2.713, 9.509, 21.04], [9.855, 8.244, 24.636], [8.102, 8.56, 22.823], [4.604, 8.558, 22.818], [6.577, 9.547, 21.004], [1.874, 6.182, 17.203], [4.6, 1.844, 24.209], [4.629, 2.698, 18.774], [8.035, 0.307, 20.51], [8.991, 8.2, 12.22], [6.143, 2.478, 17.049], [5.854, 7.188, 20.685], [1.097, 1.844, 24.208], [2.226, 0.687, 18.398], [1.096, 3.311, 22.817], [1.098, 7.095, 24.203], [7.404, 3.309, 18.303], [3.757, 7.018, 12.894], [4.567, 5.652, 20.205], [6.356, 0.554, 24.581], [4.599, 3.306, 22.814], [2.849, 5.802, 24.568], [9.852, 9.681, 23.11], [8.095, 5.837, 22.626], [2.848, 4.425, 23.104], [8.097, 3.31, 22.819], [1.091, 5.835, 22.623], [1.432, 1.856, 13.574], [3.314, 7.269, 20.277], [4.64, 0.339, 19.78], [1.227, 0.456, 20.341], [0.038, 1.96, 19.964], [2.849, 8.242, 24.635], [3.049, 4.438, 20.946], [4.661, 8.832, 20.265], [1.186, 3.978, 18.3], [6.35, 5.802, 24.582], [9.802, 4.179, 20.997], [6.349, 8.244, 24.64], [4.71, 2.236, 20.732], [6.355, 9.677, 23.112], [8.107, 0.586, 22.628], [1.143, 3.623, 20.269], [7.98, 7.206, 20.721], [6.348, 4.429, 23.109], [7.865, 5.651, 19.686], [9.847, 2.996, 24.636], [2.849, 0.552, 24.577], [8.101, 7.092, 24.21], [2.848, 2.993, 24.634], [2.96, 8.645, 17.329], [5.987, 4.21, 20.932], [1.102, 8.561, 22.812], [9.846, 5.803, 24.579], [2.852, 9.677, 23.109], [8.461, 0.322, 17.074], [3.696, 8.236, 13.927], [9.848, 10.108, 21.047], [2.804, 2.852, 15.469], [7.314, 7.23, 16.667], [8.012, 8.333, 18.921], [5.061, 0.877, 17.012], [2.611, 1.977, 20.723], [3.952, 1.054, 18.303], [8.265, 0.604, 18.561], [9.857, 10.356, 16.771], [5.216, 3.449, 15.515], [3.563, 5.295, 15.451], [7.064, 8.333, 17.724], [1.826, 0.639, 15.719], [7.481, 9.568, 16.785], [0.867, 9.118, 19.132], [3.848, 3.912, 14.994], [2.32, 8.561, 14.37], [7.809, 1.433, 16.277], [1.427, 2.01, 15.16], [4.588, 7.827, 15.097], [0.258, 2.707, 15.668], [8.125, 7.456, 15.109], [5.619, 8.455, 18.191], [0.784, 5.48, 18.033]]}, "structure_after_r2SCAN": {"cell_angstrom": [10.5, 10.5, 30.0], "elements": "O O Si O O O O Si Si O O Si O O O Si O O Si Si Si O O Si O O O Si O O Si Si O O O O O Si Si O O O Si Si O O Si O O Si O O O O O O O O O Si O Si Si O O O O Si Si O O Si O Hf O Hf O Hf Hf O O Hf Hf O O O O Hf O O O O O O O Hf O Hf O Hf O Hf O O Hf O O Hf O O O Hf O Hf O O O O O Hf O O O Hf O O O O Hf Hf O Hf Hf Hf O O O Hf O O O O O Hf P P O O O O O O Al O O O O P O O O P O O P O O Al O P", "tags": "01110100010100111001001000001100110001001010111011101010000110101111011111221112112122221122211211111212211122222222111112111212122112122221122211111111111111111111111111", "positions_angstrom": [[2.293, 9.936, 7.336], [7.76, 0.614, 10.234], [8.113, 6.879, 12.262], [2.646, 5.475, 10.94], [10.026, 10.475, 7.541], [1.117, 8.109, 12.104], [7.614, 9.796, 6.232], [3.198, 8.731, 6.742], [0.568, 2.601, 8.809], [4.503, 1.7, 12.727], [9.346, 1.275, 5.444], [4.058, 0.355, 11.942], [1.461, 1.271, 8.817], [9.196, 4.045, 5.576], [6.108, 3.795, 12.412], [6.442, 6.059, 9.928], [7.597, 6.97, 13.799], [6.15, 9.936, 8.388], [1.002, 10.329, 8.236], [7.528, 4.07, 11.648], [3.392, 6.002, 7.618], [3.493, 7.612, 7.894], [8.483, 5.258, 12.195], [0.441, 7.893, 5.941], [5.853, 1.203, 6.426], [0.282, 7.858, 7.583], [1.754, 5.787, 7.684], [6.083, 5.442, 6.883], [7.308, 7.1, 10.835], [5.048, 0.236, 10.653], [0.398, 6.431, 8.393], [9.341, 2.633, 6.365], [7.03, 4.565, 10.173], [3.971, 3.26, 10.73], [2.081, 8.043, 5.669], [0.166, 2.857, 7.267], [4.703, 9.292, 6.26], [2.996, 4.265, 9.913], [6.062, 10.117, 6.771], [10.09, 9.16, 5.36], [3.678, 4.185, 13.145], [6.029, 2.026, 8.887], [3.59, 6.765, 11.17], [9.2, 10.286, 6.136], [0.873, 9.413, 9.602], [1.547, 3.686, 9.498], [0.973, 0.737, 12.35], [9.614, 5.577, 7.798], [10.286, 0.921, 11.275], [4.618, 3.227, 12.214], [9.627, 2.54, 9.523], [6.267, 6.156, 8.326], [4.386, 9.582, 12.924], [4.55, 5.86, 6.417], [2.44, 0.342, 11.708], [10.116, 6.56, 5.43], [7.469, 5.895, 6.11], [5.995, 3.833, 6.887], [8.076, 2.392, 7.345], [6.248, 0.561, 9.586], [10.054, 8.043, 14.594], [9.087, 5.544, 6.221], [8.966, 1.635, 10.683], [3.85, 4.76, 8.588], [0.287, 10.132, 13.314], [2.907, 7.987, 10.377], [4.992, 6.308, 10.583], [1.286, 8.142, 10.497], [6.465, 2.39, 7.369], [8.32, 2.679, 11.724], [0.48, 6.813, 9.931], [10.404, 8.565, 13.109], [9.314, 8.038, 20.477], [7.402, 4.338, 19.383], [4.056, 1.117, 21.853], [7.548, 2.379, 23.432], [6.374, 2.425, 19.85], [0.682, 8.255, 19.9], [1.141, 10.03, 16.628], [5.794, 3.53, 23.861], [4.127, 6.249, 17.645], [3.429, 7.391, 16.315], [9.294, 4.965, 22.33], [9.562, 6.317, 16.533], [4.055, 6.367, 21.848], [9.301, 1.089, 23.806], [0.544, 1.122, 21.849], [4.05, 7.627, 23.429], [0.276, 6.564, 18.778], [2.126, 10.03, 20.263], [9.303, 8.78, 23.859], [7.551, 9.095, 22.046], [4.052, 9.094, 22.041], [5.996, 10.079, 20.232], [1.384, 7.141, 16.638], [4.048, 2.379, 23.432], [4.2, 3.14, 18.034], [7.472, 0.765, 19.672], [9.184, 8.094, 12.128], [5.966, 2.764, 16.426], [5.29, 7.724, 19.905], [0.545, 2.38, 23.431], [1.805, 1.068, 17.674], [0.545, 3.846, 22.04], [0.547, 7.63, 23.426], [7.104, 3.896, 17.559], [3.75, 7.193, 12.723], [4.017, 6.174, 19.595], [5.804, 1.089, 23.804], [4.048, 3.841, 22.037], [2.297, 6.337, 23.792], [9.3, 10.217, 22.333], [7.543, 6.373, 21.849], [2.296, 4.96, 22.327], [7.545, 3.846, 22.042], [0.539, 6.37, 21.846], [1.273, 2.151, 13.144], [2.702, 7.715, 19.604], [4.108, 0.835, 19.054], [0.713, 1.011, 19.552], [-0.364, 2.532, 18.96], [2.298, 8.777, 23.858], [2.452, 4.984, 20.208], [4.054, 9.296, 19.304], [0.838, 4.738, 17.46], [5.798, 6.337, 23.805], [9.297, 4.643, 20.23], [5.798, 8.779, 23.863], [4.208, 2.681, 19.966], [5.803, 10.212, 22.335], [7.556, 1.122, 21.851], [0.638, 4.164, 19.427], [7.42, 7.791, 20.046], [5.796, 4.964, 22.332], [7.41, 6.247, 18.985], [9.295, 3.531, 23.859], [2.298, 1.088, 23.8], [7.549, 7.627, 23.433], [2.297, 3.529, 23.857], [2.885, 9.182, 17.163], [5.479, 4.745, 20.203], [0.55, 9.097, 22.035], [9.294, 6.338, 23.802], [2.301, 10.213, 22.332], [8.165, 0.772, 16.3], [3.83, 8.371, 13.747], [9.326, 10.717, 20.248], [2.621, 3.136, 15.108], [7.398, 7.572, 16.424], [7.657, 9.147, 18.4], [4.753, 1.254, 16.332], [2.07, 2.54, 19.95], [3.532, 1.528, 17.51], [7.683, 1.235, 17.703], [9.598, 10.834, 16.21], [4.938, 4.058, 15.273], [2.968, 5.671, 15.041], [6.861, 8.836, 17.096], [1.728, 0.877, 15.165], [7.259, 9.958, 16.036], [0.366, 9.545, 18.389], [3.553, 4.333, 14.69], [2.508, 8.62, 14.479], [7.582, 1.834, 15.381], [1.276, 2.284, 14.733], [4.831, 7.913, 14.808], [0.088, 2.913, 15.276], [8.616, 7.204, 15.198], [5.388, 8.858, 17.422], [0.355, 6.187, 17.266]]}, "run_times": ["melt and quench of 2 cells with the learned potential PET-MAD, 64 runs (170 atoms): 2,314 to 6,516 s each on 4 vCPUs (AMD EPYC, Intel Xeon).", "r²SCAN relaxation, 128 runs (170 atoms): 113 to 1,440 s each on 16 vCPUs (AMD EPYC, Intel Xeon).", "HSE06 single point, 3 runs (170 atoms): 576 to 967 s each on 16 vCPUs (AMD EPYC, Intel Xeon)."]}